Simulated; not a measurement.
{"formula": "Sr2Bi2O5", "space_group": "P2_1/m", "property": "point defect", "of": {"defect": "O vacancy", "site": ["O", "4f", 0.1719, 0.5106, 0.4091]}, "method": {"name": "r²SCAN supercell at one k-point, searched from several starting structures in PBEsol, corrected for its size, and set against HSE06's band edges", "program": "VASP 6.6.1, with our DFT code for the band edges and the permittivity, and pydefect 0.10.1 for the correction", "known_error": "Seven anion vacancies' levels were 0.6 eV from measured ones on average; formation energies were 0.5 eV off for Schottky and Frenkel pairs, nearly all in halides, and a like calculation of neutral oxygen vacancies was 0.8 eV off."}, "notes": ["Only the nearest neighbours are listed, so longer bonds may be left out. In such a compound of Bi, HSE06's gap may be too wide as well as too narrow, and the levels' depths err with it. The edges' error also passes into the formation energies of charged states, and of those with a shallow or localised carrier."], "caution": "Some of these results are doubtful; see the notes after them.", "structure": {"cell": {"a": 7.433, "b": 6.186, "c": 7.666, "beta": 104.49}, "sites": [["Sr", "2e", 0.1058, 0.25, 0.1495], ["Sr", "2e", 0.1325, 0.25, 0.6579], ["Bi", "2e", 0.617, 0.25, 0.0364], ["Bi", "2e", 0.6333, 0.25, 0.5256], ["O", "2e", 0.5162, 0.25, 0.7518], ["O", "4f", 0.1719, 0.5106, 0.4091], ["O", "4f", 0.1865, 0.5106, 0.9276]], "relaxed_in": "r²SCAN", "starting_structure": "a calculated one from the Materials Project"}, "values": {"host_band_gap_eV": 3.21, "stable_charges": [2, 1, 0], "further_charges_may_be_stable": true, "transition_levels": [{"charges": "+2/+1", "above_valence_band_eV": 1.48, "below_conduction_band_eV": 1.73}, {"charges": "+1/0", "above_valence_band_eV": 1.9, "below_conduction_band_eV": 1.32}], "formation_energy_with_fermi_level_at_valence_band_top_eV": {"+2": -2.18, "+1": -0.69, "0": 1.2}, "formation_energy_with_fermi_level_in_mid_gap_eV": 0.91, "growth_for_these_energies": {"favours_the_defect": "most", "chemical_potentials_from_elements_at_0_K_eV": {"O": -2.42}, "in_equilibrium_with": ["elemental Bi", "solid SrO from the Materials Project"]}, "opposite_growth": {"chemical_potentials_from_elements_at_0_K_eV": {"O": -1.1}, "in_equilibrium_with": ["O₂ gas at 1000 K and 1 bar"], "adds_to_formation_energy_eV": 1.32}, "unpaired_electrons": {"+2": 0, "+1": 1, "0": 0}}, "ground_state": {"method": "r²SCAN", "program": "our DFT code", "energy_above_hull_meV_per_atom": 0, "magnetic_order": "none"}, "notes_on_the_results": {"notes": ["Charges from +2 to 0 were calculated, in a supercell of 54 atoms whose images lie 9.7 Å apart. There, at one mean-value k-point, away from Γ, VASP relaxed ten defect structures with PBEsol, and then, with r²SCAN, the best at each charge that the defect held. A relaxation stops, often at its first step in the second functional, once it is predicted to gain under 4 meV more in the first or 8 meV in the second, and that gain is counted. One that runs out of steps may have up to 50 meV left. The size correction (after Kumagai and Oba) uses a static permittivity of 8.6 to 10.5 by axis. Of three sites it is on the one that is lowest at a charge of +2, by 0.17 and 1.28 eV in PBEsol. Its other charges were started only there, and on another site its levels may differ.", "Aligned by the mean electrostatic potential, HSE06's valence-band top lies 0.42 eV below r²SCAN's, and its conduction-band bottom 0.13 eV above r²SCAN's, whose gap is 2.66 eV with the supercell's settings. These values leave out spin–orbit coupling, which narrows the ground state's gap by 0.06 eV. Unless it is said below, a deep level stays put while those edges move, so its depth changes by that edge's shift.", "At a charge of +2, one O atom nearby moves 1.1 Å towards the site, and then has 2 Bi at 2.14 to 2.18 Å and 2 Sr at 2.75 to 2.82 Å. At a charge of +1, with one unpaired electron and 63% of the atoms' spin on one Bi, its nearest Bi (at first 2.04 Å away) moves by under 0.05 Å on average. At a charge of 0, its nearest Bi (at first 2.04 Å away) moves about 0.15 Å inwards.", "At a charge of +2 the defect can capture an electron from the conduction-band bottom, which frees 1.73 eV. Its luminescence isn't settled, since with the atoms held the charge of +1 didn't stay on the defect, so these numbers are only for information. The atoms then move, by 11.1 amu^½ Å in mass-weighted distance, and give 1.19 eV to phonons, so the emission peaks at 0.54 eV. Of that relaxation, 0.22 eV is the correction for the cell's size, mostly for the ions' polarisation beyond it. The motion and its forces are only those within the cell. By the forces that set off that motion, the phonons' mean energy is 12 meV, and so the Huang–Rhys factor is 95. That makes the band 0.29 eV wide at half its height in the cold, and 0.59 eV at 300 K. The two states' parabolas cross 0.06 eV up, which is the classical barrier to capture without light. Any error in HSE06's gap passes into these energies.", "No run was made at a negative charge, since the search stops where PBEsol shows no level of the defect's own for more electrons, so such a state isn't ruled out.", "O₂ is taken as no richer than at 1000 K and 1 bar, and all else is at 0 K. With the Fermi level less than 1.09 eV above the valence-band top its energy is below zero, so it would form until it had pushed the Fermi level back.", "The remaining notes are on the crystal's structure and ground state.", "Without spin–orbit coupling, a wide gap in r²SCAN of an oxide of Bi is typically within about 10% of the measured edge of absorption."]}, "run_times": {"this_property": ["Our DFT code, r²SCAN single point (18 atoms, 24 k-points): 19 s on 4 vCPUs (Intel Xeon Platinum 8259CL).", "Our DFT code, HSE06 single point with band energies (18 atoms, 24 k-points, bands at 3 k-points): 1.8 min on 16 vCPUs (AMD EPYC).", "Our DFT code, r²SCAN single point with band energies (18 atoms, 75 k-points, bands at 4 k-points): 19 s on 4 vCPUs (AMD EPYC).", "Our DFT code, r²SCAN DFPT Γ-point phonons, permittivity and Born charges with their ground state (18 atoms, 48 k-points, further k-points of its own for the field's response): 92 s on 16 vCPUs (AMD EPYC).", "pydefect, finite-size charge corrections, 10 runs: 2 to 3 s each on 4 vCPUs (AMD EPYC), summing to 26 s.", "Its runs, timed or not, include those on the perfect crystal, and any on an element, but not those behind its hull of competing phases."]}}